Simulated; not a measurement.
{"formula": "CsSrYBr6", "space_group": "P-31c", "property": "relaxed structure and formation energy", "method": {"name": "r²SCAN+rVV10", "program": "dft"}, "notes": ["A learned potential took the relaxation's first steps, and DFT finished it. No distortion of lower symmetry was looked for, except any that an order of spins or orbitals brings, so the crystal may be unstable against one.", "The hull is built from a list of measured and predicted phases of these elements, in the same method. Most of those were relaxed by a learned potential and then loosely by DFT, which in a few left the potential's cell as it was.", "In our tests the cohesive energies of 22 transition metals missed by 0.4 eV per atom on average, and a compound carries its elements' errors in proportion.", "Our list of phases has no other structure of this formula, so none was compared.", "The gap of a halide in r²SCAN+rVV10 is typically 25 to 35% too narrow, by our tests."], "values": {"formation_energy_eV_per_atom": -2.202, "energy_above_hull_meV_per_atom": 51, "cohesive_energy_eV_per_atom": 3.97, "band_gap_eV": 5.12, "gap_is_direct": false, "least_direct_gap_eV": 5.13, "density_g_per_cm3": 3.51, "volume_Å3_per_atom": 41.51, "magnetic_order": "none", "dimensions_of_bonding": 3, "is_polar": false, "nearest_neighbours_Å": {"Y–Br": 2.8, "Sr–Br": 3.03, "Cs–Br": 3.55}, "neighbours": {"Cs": "6 Br at 3.55 Å [CsBr₆ octahedron]", "Sr": "6 Br at 3.03 Å [SrBr₆ octahedron, angles 77 to 99°]", "Y": "6 Br at 2.80 Å [YBr₆ octahedron, angles 85 to 99°]", "Br": "1 Y at 2.80 Å, 1 Sr at 3.03 Å and 1 Cs at 3.55 Å"}, "lowest_mixture_of_other_formulas": [{"formula": "Cs3Y2Br9", "space_group": "R-3c", "share_of_atoms": 0.389, "formation_energy_eV_per_atom": -2.172, "structure_is_from": "the Materials Project"}, {"formula": "SrBr2", "space_group": "P4/n", "share_of_atoms": 0.333, "formation_energy_eV_per_atom": -2.424, "structure_is_from": "the Materials Project"}, {"formula": "CsY2Br7", "space_group": "Pnma", "share_of_atoms": 0.278, "formation_energy_eV_per_atom": -2.16, "structure_is_by_analogy": true}], "energy_above_that_mixture_meV_per_atom": 51}, "structure": {"cell": {"a": 7.69, "c": 14.588}, "sites": [["Cs", "2b", 0, 0, 0], ["Sr", "2c", "1/3", "2/3", 0.25], ["Y", "2d", "2/3", "1/3", 0.25], ["Br", "12i", 0.0227, 0.3943, 0.6361]], "relaxed_in": "r²SCAN+rVV10", "before_relaxation": {"source": "a calculated one from the Alexandria database", "space_group": "P-31c", "cell": {"a": 7.768, "c": 15.584}, "sites": [["Cs", "2b", 0, 0, 0], ["Sr", "2c", "1/3", "2/3", 0.25], ["Y", "2d", "2/3", "1/3", 0.25], ["Br", "12i", 0.0238, 0.3889, 0.6438]]}}, "notes_on_the_results": {"notes": ["Through its 6 Br, Sr shares edges with 3 Y. Through its 6 Br, Y shares edges with 3 Sr. That count leaves out Cs.", "The formation energy is relative to bcc Cs, fcc Sr (ferromagnetic in r²SCAN+rVV10, unlike the real metal; the moments lower that metal by about 8 meV per Sr atom), hcp Y (ferromagnetic in r²SCAN+rVV10, unlike the real metal; the moments lower that metal by about 40 meV per Y atom) and solid Br₂.", "No moments survive from a start with parallel spins.", "The band gap is indirect, from a point near k = (0.33, 0, 0) to a point near k = (0.27, 0.27, 0.33). At their nearest, the two edges' k-points lie 0.27 Å⁻¹ apart. The least direct gap lies at a point near k = (0.67, −0.33, 0.23). Here k is in the reciprocal axes of the conventional cell."], "on_the_method": {"known_error": "On compounds with a large volume per atom in our tests, it missed measured formation enthalpies by 0.06 eV per atom and volumes by 1.7% on average. Its competing phases and elements may have used any of our builds. Put on one zero, their energies agreed within 0.13 meV per atom in nine of ten, but about one magnetic run in fifty ended in another state."}}, "run_times": {"relaxation_and_ground_state": ["The learned potential PET-MAD, first guess at the structure, which DFT may not use (18 atoms): 14 s on 4 vCPUs (AMD EPYC).", "r²SCAN+rVV10 single point (18 atoms, 18 k-points, spin-polarised): 48 s on 4 vCPUs (Intel Xeon).", "r²SCAN+rVV10 relaxation, 3 runs (18 atoms): from 8 s (18 k-points, 2 steps) to 29 s (18 k-points, 8 steps) on 16 vCPUs (Intel Xeon), summing to 54 s.", "r²SCAN+rVV10 single point with band energies, 2 runs (18 atoms, 18 k-points): 12 s (bands at 31 k-points) and 21 s (bands at 30 k-points) on 16 vCPUs.", "Together these used 27 vCPU-minutes."]}}